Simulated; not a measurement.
{"formula": "C13H18N2O4", "space_group": "P-1", "property": "electric field gradients and quadrupole couplings", "method": {"name": "r²SCAN+rVV10", "program": "dft", "known_error": "In our tests on 74 crystals, 83 quadrupole couplings of various elements lay typically 10% from the measured ones, and within 25% four times in five, though small ones can be far off."}, "notes": ["The gradients are for atoms at rest. Vzz is the tensor's principal value of largest size. A coupling is the size of eQVzz/h, for the isotope's tabulated quadrupole moment Q (Stone, IAEA, INDC(NDS)-0833, 2021). A site's number counts its element's sites in the structure's order.", "Our tests had no ²H, and no ¹⁴N in a molecule. Where water or a CH₃, NH₃ or NH₄ group turns, a measured coupling is an average, and can be far smaller.", "The remaining notes are on the crystal's structure and ground state.", "In a crystal of molecules, the gap in r²SCAN+rVV10 was typically 35 to 45% narrower than by G₀W₀ in our tests."], "caution": "Some of these results are doubtful; see the notes after them.", "structure": {"cell": {"a": 8.824, "b": 9.29, "c": 9.386, "alpha": 108.34, "beta": 104.69, "gamma": 103.35}, "sites": [["C", "2i", 0.0138, 0.4909, 0.1809], ["C", "2i", 0.0566, 0.6726, 0.8941], ["C", "2i", 0.0865, 0.4114, 0.8343], ["C", "2i", 0.2014, 0.4561, 0.5312], ["C", "2i", 0.2087, 0.1752, 0.4762], ["C", "2i", 0.2578, 0.4913, 0.9285], ["C", "2i", 0.2781, 0.6219, 0.5975], ["C", "2i", 0.2905, 0.3547, 0.5564], ["C", "2i", 0.3194, 0.6553, 1.0007], ["C", "2i", 0.4459, 0.6913, 0.6952], ["C", "2i", 0.4654, 0.4093, 0.2757], ["C", "2i", 0.4585, 0.4248, 0.6544], ["C", "2i", 0.4704, 0.131, 0.2363], ["H", "2i", 0.0137, 0.2469, 0.1132], ["H", "2i", 0.1043, 0.8012, 0.2945], ["H", "2i", 0.097, 0.1844, 0.7768], ["H", "2i", 0.0704, 0.4037, 0.4572], ["H", "2i", 0.0763, 0.1395, 0.4588], ["H", "2i", 0.1454, 0.5468, 0.2511], ["H", "2i", 0.2086, 0.6996, 0.5749], ["H", "2i", 0.219, 0.1295, 0.3575], ["H", "2i", 0.2673, 0.1153, 0.5453], ["H", "2i", 0.2691, 0.8702, 0.0422], ["H", "2i", 0.2913, 0.1017, 0.9434], ["H", "2i", 0.3245, 0.0451, 0.7835], ["H", "2i", 0.3387, 0.4213, 0.9427], ["H", "2i", 0.3351, 0.3555, 0.1997], ["H", "2i", 0.372, 0.8721, 0.4867], ["H", "2i", 0.3987, 0.9076, 0.3408], ["H", "2i", 0.4492, 0.7225, 0.0739], ["H", "2i", 0.4697, 0.6522, 0.3265], ["O", "2i", 0.2681, 0.1095, 0.8388], ["O", "2i", 0.3258, 0.834, 0.3697], ["O", "2i", 0.3332, 0.0687, 0.1204], ["O", "2i", 0.461, 0.9517, 0.701], ["N", "2i", 0.0217, 0.2513, 0.7639], ["N", "2i", 0.2201, 0.7442, 0.9835]], "relaxed_in": "r²SCAN+rVV10", "starting_structure": "a measured one from the Crystallography Open Database"}, "values": {"sites": {"C1": {"Vzz_1e21_V_per_m2": 1.79, "asymmetry": 0.42}, "C2": {"Vzz_1e21_V_per_m2": -2.92, "asymmetry": 0.73}, "C3": {"Vzz_1e21_V_per_m2": 3.72, "asymmetry": 0.55}, "C4": {"Vzz_1e21_V_per_m2": 2.6, "asymmetry": 0.22}, "C5": {"Vzz_1e21_V_per_m2": 0.7, "asymmetry": 0.34}, "C6": {"Vzz_1e21_V_per_m2": 1.73, "asymmetry": 0.4}, "C7": {"Vzz_1e21_V_per_m2": 3.14, "asymmetry": 0.16}, "C8": {"Vzz_1e21_V_per_m2": 3.39, "asymmetry": 0.26}, "C9": {"Vzz_1e21_V_per_m2": -3.27, "asymmetry": 0.76}, "C10": {"Vzz_1e21_V_per_m2": 2.14, "asymmetry": 0.55}, "C11": {"Vzz_1e21_V_per_m2": 3.18, "asymmetry": 0.19}, "C12": {"Vzz_1e21_V_per_m2": 2.91, "asymmetry": 0.06}, "C13": {"Vzz_1e21_V_per_m2": 3.93, "asymmetry": 0.4}, "H1": {"Vzz_1e21_V_per_m2": 2.83, "asymmetry": 0.09, "isotope": "2H", "quadrupole_coupling_size_MHz": 0.196, "highest_NQR_line_MHz": 0.151}, "H2": {"Vzz_1e21_V_per_m2": 2.92, "asymmetry": 0.18, "isotope": "2H", "quadrupole_coupling_size_MHz": 0.202, "highest_NQR_line_MHz": 0.161}, "H3": {"Vzz_1e21_V_per_m2": 3.03, "asymmetry": 0.17, "isotope": "2H", "quadrupole_coupling_size_MHz": 0.21, "highest_NQR_line_MHz": 0.166}, "H4": {"Vzz_1e21_V_per_m2": 2.88, "asymmetry": 0.07, "isotope": "2H", "quadrupole_coupling_size_MHz": 0.199, "highest_NQR_line_MHz": 0.153}, "H5": {"Vzz_1e21_V_per_m2": 2.8, "asymmetry": 0.04, "isotope": "2H", "quadrupole_coupling_size_MHz": 0.193, "highest_NQR_line_MHz": 0.147}, "H6": {"Vzz_1e21_V_per_m2": 2.83, "asymmetry": 0.08, "isotope": "2H", "quadrupole_coupling_size_MHz": 0.196, "highest_NQR_line_MHz": 0.151}, "H7": {"Vzz_1e21_V_per_m2": 2.88, "asymmetry": 0.05, "isotope": "2H", "quadrupole_coupling_size_MHz": 0.199, "highest_NQR_line_MHz": 0.151}, "H8": {"Vzz_1e21_V_per_m2": 2.73, "asymmetry": 0.02, "isotope": "2H", "quadrupole_coupling_size_MHz": 0.189, "highest_NQR_line_MHz": 0.143}, "H9": {"Vzz_1e21_V_per_m2": 2.82, "asymmetry": 0.04, "isotope": "2H", "quadrupole_coupling_size_MHz": 0.195, "highest_NQR_line_MHz": 0.148}, "H10": {"Vzz_1e21_V_per_m2": 2.09, "asymmetry": 0.23, "isotope": "2H", "quadrupole_coupling_size_MHz": 0.144, "highest_NQR_line_MHz": 0.116}, "H11": {"Vzz_1e21_V_per_m2": 3.45, "asymmetry": 0.13, "isotope": "2H", "quadrupole_coupling_size_MHz": 0.239, "highest_NQR_line_MHz": 0.187}, "H12": {"Vzz_1e21_V_per_m2": 3.72, "asymmetry": 0.12, "isotope": "2H", "quadrupole_coupling_size_MHz": 0.257, "highest_NQR_line_MHz": 0.201}, "H13": {"Vzz_1e21_V_per_m2": 2.88, "asymmetry": 0.08, "isotope": "2H", "quadrupole_coupling_size_MHz": 0.199, "highest_NQR_line_MHz": 0.153}, "H14": {"Vzz_1e21_V_per_m2": 2.91, "asymmetry": 0.04, "isotope": "2H", "quadrupole_coupling_size_MHz": 0.201, "highest_NQR_line_MHz": 0.153}, "H15": {"Vzz_1e21_V_per_m2": 3.49, "asymmetry": 0.13, "isotope": "2H", "quadrupole_coupling_size_MHz": 0.241, "highest_NQR_line_MHz": 0.189}, "H16": {"Vzz_1e21_V_per_m2": 3.54, "asymmetry": 0.13, "isotope": "2H", "quadrupole_coupling_size_MHz": 0.244, "highest_NQR_line_MHz": 0.191}, "H17": {"Vzz_1e21_V_per_m2": 2.7, "asymmetry": 0.09, "isotope": "2H", "quadrupole_coupling_size_MHz": 0.187, "highest_NQR_line_MHz": 0.144}, "H18": {"Vzz_1e21_V_per_m2": 2.73, "asymmetry": 0.07, "isotope": "2H", "quadrupole_coupling_size_MHz": 0.189, "highest_NQR_line_MHz": 0.145}, "O1": {"Vzz_1e21_V_per_m2": -13.6, "asymmetry": 0.83, "isotope": "17O", "quadrupole_coupling_size_MHz": 8.39, "highest_NQR_line_MHz": 2.28}, "O2": {"Vzz_1e21_V_per_m2": -13.3, "asymmetry": 0.87, "isotope": "17O", "quadrupole_coupling_size_MHz": 8.23, "highest_NQR_line_MHz": 2.22}, "O3": {"Vzz_1e21_V_per_m2": -12.2, "asymmetry": 0.6, "isotope": "17O", "quadrupole_coupling_size_MHz": 7.58, "highest_NQR_line_MHz": 2.14}, "O4": {"Vzz_1e21_V_per_m2": -13.0, "asymmetry": 0.61, "isotope": "17O", "quadrupole_coupling_size_MHz": 8.04, "highest_NQR_line_MHz": 2.27}, "N1": {"Vzz_1e21_V_per_m2": -5.89, "asymmetry": 0.52, "Vzz_axis": "at 88° to the line to its nearest atom, an H", "isotope": "14N", "quadrupole_coupling_size_MHz": 2.91, "highest_NQR_line_MHz": 2.56}, "N2": {"Vzz_1e21_V_per_m2": 3.31, "asymmetry": 0.7, "Vzz_axis": "at 90° to the line to its nearest atom, an H", "isotope": "14N", "quadrupole_coupling_size_MHz": 1.64, "highest_NQR_line_MHz": 1.52}}}, "ground_state": {"method": "r²SCAN+rVV10", "program": "dft", "energy_above_hull_meV_per_atom": 116, "magnetic_order": "none"}, "notes_on_the_results": {"notes": ["By Löwdin's projections, N1's p orbital along the axis of Vzz holds 1.62 electrons, and the two across it 1.30 each on average; N2's p orbital along the axis of Vzz holds 1.18 electrons, and the two across it 1.40 each on average. These counts move charge from anions to cations, so they compare only between sites with like neighbours, and to about 0.03 electron. In our tests such counts followed large changes of a gradient, but not always those of about 10%.", "Where the asymmetry is near 1, Vzz's sign and axis say little.", "The remaining notes are on the crystal's structure and ground state.", "Its volume ends 5% smaller than in the measured structure from which it began. The calculation leaves out thermal and zero-point expansion."]}, "run_times": {"this_property": ["r²SCAN+rVV10 single point with electric field gradients (74 atoms, 80 k-points): 50 s on 16 vCPUs (Intel Xeon).", "r²SCAN+rVV10 single point (74 atoms, 80 k-points): 97 s on 16 vCPUs (Intel Xeon).", "Together these used 39 vCPU-minutes."]}}